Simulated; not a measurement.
{"series": "Guests put into the same voids of amorphous WN, in which only the guest changes", "guest": "Mg", "host": "amorphous WN", "what": "One extra Mg atom, put in turn into each cell's roomiest void and the roomiest that lies 4.5 Å or more from that, and the lowest way that was found out of the place in which it comes to rest. That can be the site of a host atom, which it has pushed away. These are single hops, often uphill or with neighbours moving too, and not a path across the film.", "method": "Plane-wave PAW DFT in our DFT code, in neutral cells at the host's own lattice, with a Gaussian smearing of 0.1 eV and no vibrational terms. r²SCAN relaxed the atoms to about 0.025 eV/Å, and ran climbing-image elastic bands to 0.06, at the one k-point (¼, ¼, ¼) and without the program's default test that a top has only one unstable direction. Its energies are single points with a search for lower electronic states, on a shifted 2×2×2 mesh, with a smooth cutoff centred on 510 eV, and are extrapolated to no smearing. PBEsol and RPBE have the same structures, scaled to the host's volume in that functional, with no relaxation or search of their own, so a very low barrier can come out negative. They start from r²SCAN's state, or for a foreign guest from V to Ni afresh, with a moment on it.", "search": "The learned potential PET-MAD-S 1.6 let the guest fall, up to six times, to any lower state that it found within 2 Å or behind a barrier under 0.3 eV. It then pulled it in up to 16 directions until it rested in a well 2 Å or more away, and relaxed up to six of those paths. r²SCAN ran up to four of the lowest. From r²SCAN's start, another learned potential then made bands to up to 32 points around the guest, and r²SCAN ran up to three of the lowest. Where r²SCAN met a lower start, both searches proposed again from there, for up to six rounds in all. r²SCAN's lowest band from the last start that moves the guest 1.8 Å or more is given, with any that ends in a well preferred.", "definitions": "The solution energy is the cell's with the guest, less the host's and that of an atom of the guest's element. Where the host relaxed to a lower state once the guest was taken out, that state is the reference (host_settled_by_eV). The barrier is the path's top over its start, and the top over the element is the sum of those two. Any settling of the glass along the path counts in its top and end. An element's reference is its crystal, relaxed in each functional: hexagonal close-packed Mg. A rate is (kT/h) exp(−barrier/kT), with that prefactor assumed, for a guest that is already at the start. It ignores the hop back, and so is no rate of diffusion. Neighbours lie within 0.45 Å of the sum of the two covalent radii. Charges and volumes are Bader's, and are null where the program warned of unstable basins at or beside the guest, and for Be, whose charges proved erratic. Moments are Hirshfeld's, and in a host that is otherwise no magnet a small one on the cell alone may be an artefact. atoms_near lists those within 3.6 Å of the guest, by their x, y and z from it in Å. band is at the one k-point, and gives each image's distance of the guest from its start in Å, and its energy in eV. Of the other bands, an unfinished one was usually stopped as too high, so its top is no saddle, and one to no well ends under 0.05 eV below its top. band's_warnings are the program's own codes. estimated_change_at_a_relaxed_volume_eV comes from the pressures and the bulk modulus, and isn't included in any value.", "lab_check": "This missed its check. It rests on three loose measurements of Cu's activation energy, with a mark of 25% on average. The last probably includes the energy of solution, and our mean top over the element is 58% under it. We found no value that we could use for amorphous Ta–N, Ta–Si–N, Ti–Si–N, W–N or a carbide. In 32 scored cases in metallic glasses the same barrier was on average 53% off, and too low in all. So these single hops' barriers and rates shouldn't be taken for those of long-range diffusion. No solution energy was checked.", "known_errors": "Sites differ, so in nitrides and carbides a case's mean solution energy has a standard error of about 0.24 eV (34% of its typical size), and its mean barrier one of 0.23 eV (18%). In other hosts those are 0.16 eV (26%) and 0.18 eV (16%). A missed path leaves a barrier too high, and a missed site leaves a solution energy too high and usually its barrier too low. A settling of the glass that no run exposed counts as binding, and leaves a solution energy too low. The later rounds of the search lowered the first round's top by over 0.1 eV in 161 of 791 voids. In 5% of hops the motion across the top is chiefly the host's, so the barrier of the guest's own step may differ. In 15 cases, a search twice as hard from another seed moved 90 solution energies by a mean of 0.24 eV (31% of their mean size): 22 down and 14 up by over 0.1 eV, and at worst by 2.0. It moved 88 barriers by a mean of 0.29 eV (22% of their mean size): 22 down and 24 up by over 0.1 eV, and at worst by 2.5. It moved those 15 cases' mean barriers by a mean of 0.16 eV (12% of their mean size). Going from the one k-point to the mesh moved 1309 barriers of voids and vacancies by a mean of 0.05 eV (5% of their mean size), and a 3×3×3 mesh then moved 16 voids' barriers by a mean of 0.02 eV (1% of their mean size). VASP's r²SCAN, on the same structures, differed from 23 barriers by a mean of 0.005 eV (0.5% of their mean size). The test of a top's order left 13 voids' barriers unchanged, 12 of them in metallic glasses. Three more, in trial cells of nitrides, gave no comparison, as the repeat found a lower start. No larger cell was tried.", "the_host": {"cells": "3 periodic cells with no surface, chosen from four or five for a low energy and no strong Bragg peak, though so small a cell can be partly ordered or demixed. Learned potentials quenched them from the melt (NEP89, under 1 GPa, at about 200 and 500 K/ps; PET-MAD-S 1.6 at about 300 K/ps), with springs to keep hot anions from pairing. The learned PET-MAD-S 1.6 annealed each briefly and kept whichever of 360 or more local disturbances, swaps of unlike atoms among them, lowered it, and r²SCAN relaxed it to about zero stress. Such a glass can still settle further, and a deposited film can be more porous, less pure or crystalline.", "atoms_in_a_cell": {"N": 56, "W": 56}, "in_r²SCAN_without_spin": {"density_g_cm3": 14.01, "one_cell's_rough_bulk_modulus_GPa": 280, "states_at_the_Fermi_level_per_eV_and_atom": 0.3, "mean_Bader_charges_e": {"N": -1.47, "W": 1.47}}}, "over_the_voids": {"solution_energy_eV": {"count": 6, "mean": {"r²SCAN": -1.29, "PBEsol": -1.39, "RPBE": -0.89}, "r²SCAN's_range": [-2.25, -0.56], "r²SCAN's_standard_error": 0.24, "methods'_agreement_beyond_0.05_eV": {"on_each_member's_sign": {"agree": 6, "disagree": 0}, "on_each_pair's_order": {"agree": 14, "disagree": 0, "too_close_to_tell": 1}}}, "barrier_eV": {"count": 6, "mean": {"r²SCAN": 1.76, "PBEsol": 1.7, "RPBE": 1.64}, "r²SCAN's_range": [0.7, 3.1], "r²SCAN's_standard_error": 0.45, "methods'_agreement_beyond_0.05_eV": {"on_each_member's_sign": {"agree": 6, "disagree": 0}, "on_each_pair's_order": {"agree": 14, "disagree": 0, "too_close_to_tell": 1}}}, "top_over_the_element_eV": {"count": 6, "mean": {"r²SCAN": 0.47, "PBEsol": 0.31, "RPBE": 0.75}, "r²SCAN's_range": [-0.49, 2.18], "r²SCAN's_standard_error": 0.39, "methods'_agreement_beyond_0.05_eV": {"on_each_member's_sign": {"agree": 3, "disagree": 1, "too_close_to_tell": 2}, "on_each_pair's_order": {"agree": 13, "disagree": 1, "too_close_to_tell": 1}}}}, "voids": [{"cell": 1, "solution_energy_eV": {"r²SCAN": -1.1, "PBEsol": -1.14, "RPBE": -0.55}, "barrier_eV": {"r²SCAN": 0.7, "PBEsol": 0.61, "RPBE": 0.63}, "top_over_the_element_eV": {"r²SCAN": -0.4, "PBEsol": -0.53, "RPBE": 0.08}, "end_over_start_eV": {"r²SCAN": 0.63, "PBEsol": 0.54, "RPBE": 0.58}, "log10_of_the_hop's_rate_per_s": {"100 °C": {"r²SCAN": 3.5, "PBEsol": 4.7, "RPBE": 4.4, "spread": 1.2}, "400 °C": {"r²SCAN": 7.9, "PBEsol": 8.6, "RPBE": 8.4, "spread": 0.7}}, "in_r²SCAN": {"start's_distance_from_the_void_Å": 0.3, "at_the_start": {"neighbours": {"N": {"count": 5, "shortest_Å": 2.06, "mean_Å": 2.13}, "W": {"count": 9, "shortest_Å": 2.79, "mean_Å": 3.09}}, "charge_e": 1.73, "volume_Å³": 4.7, "moment_μB": 0.0, "atoms_near": "N -1.34 -1.15 1.07; N 0.49 1.43 -1.41; N -0.85 -1.16 -1.59; N 1.31 -0.48 1.64; N -0.79 1.72 1.15; W 0.17 -2.26 1.63; N -2.56 0.74 -0.98; W 0.70 1.30 2.52; W -2.61 -1.27 -0.45; W 0.76 -0.47 -2.82; N 2.47 -0.65 -1.61; W 0.76 2.92 0.21; N 0.73 -3.07 0.08; W -1.43 1.41 -2.50; W -2.12 0.11 2.45; W 2.56 1.42 -1.52; W -2.51 2.31 0.34; N -0.40 -0.24 3.52"}, "host_atoms_displaced_over_1_Å_at_the_start": {}, "rise_in_the_cell's_pressure_on_insertion_GPa": 0.34, "estimated_change_at_a_relaxed_volume_eV": {"solution_energy": 0.0, "barrier": 0.0}, "at_the_top": {"neighbours": {"N": {"count": 3, "shortest_Å": 1.94, "mean_Å": 2.0}, "W": {"count": 7, "shortest_Å": 2.67, "mean_Å": 3.09}}, "charge_e": 1.72, "volume_Å³": 5.1, "moment_μB": 0.0, "atoms_near": "N 1.10 0.66 -1.46; N -0.90 -1.76 0.42; N -0.19 0.81 1.87; N 2.43 -0.37 1.02; W -1.48 -0.92 2.03; N -2.36 0.14 -1.40; N -0.62 -1.29 -2.38; W -0.75 0.83 -2.63; W 2.87 -0.21 -0.91; N -0.93 2.70 -1.19; W 1.86 1.22 2.18; N -2.90 0.10 1.26; W 1.11 2.73 -1.32; W -2.32 -1.95 -1.33; N 2.26 2.46 0.46; W 0.40 -3.29 0.76"}, "moving_most_across_the_top": "the guest", "at_the_end": {"neighbours": {"N": {"count": 4, "shortest_Å": 1.96, "mean_Å": 2.07}, "W": {"count": 7, "shortest_Å": 2.69, "mean_Å": 3.04}}, "charge_e": 1.71, "volume_Å³": 5.0, "moment_μB": 0.0}, "jump_Å": 2.45, "neighbours_left_behind": 10, "other_atoms_that_moved_over_1_Å": [], "band": [[0.0, 0.0], [0.3, 0.09], [0.7, 0.22], [1.1, 0.37], [1.6, 0.6], [2.0, 0.73], [2.5, 0.66]], "other_bands'_tops_eV": ["0.73", "0.73", "0.73", "3.94 (unfinished)"], "moved_with_spin": false, "rise_in_the_cell's_pressure_from_start_to_top_GPa": 0.1}}, {"cell": 1, "solution_energy_eV": {"r²SCAN": -0.56, "PBEsol": -0.71, "RPBE": -0.45}, "barrier_eV": {"PBEsol": 0.96}, "top_over_the_element_eV": {"PBEsol": 0.25, "RPBE": 0.53}, "end_over_start_eV": {"PBEsol": -0.69}, "log10_of_the_hop's_rate_per_s": {"100 °C": {"r²SCAN": -0.2, "PBEsol": -0.1, "RPBE": -0.3, "spread": 0.2}, "400 °C": {"r²SCAN": 5.9, "PBEsol": 5.9, "RPBE": 5.8, "spread": 0.1}}, "in_r²SCAN": {"start's_distance_from_the_void_Å": 0.5, "at_the_start": {"neighbours": {"N": {"count": 4, "shortest_Å": 1.97, "mean_Å": 2.07}, "W": {"count": 9, "shortest_Å": 2.65, "mean_Å": 3.01}}, "charge_e": 1.7, "volume_Å³": 4.6, "moment_μB": 0.0, "atoms_near": "N -1.87 0.47 -0.42; N 0.80 1.84 -0.24; N -0.19 -1.91 -0.85; N 1.90 -0.71 0.84; W 1.72 -1.84 -0.84; N 0.22 0.79 -2.59; W -0.92 2.20 -1.40; W 0.77 -0.92 2.53; W -2.19 -1.59 -0.96; N 0.85 1.22 2.53; W 2.79 0.95 -0.02; N -0.27 -2.42 1.75; W 0.01 2.78 1.34; W -2.35 1.92 1.05; W 2.01 -0.03 -2.59; W -2.10 -1.69 2.17"}, "host_atoms_displaced_over_1_Å_at_the_start": {"N": 1}, "rise_in_the_cell's_pressure_on_insertion_GPa": 1.54, "estimated_change_at_a_relaxed_volume_eV": {"solution_energy": -0.03, "barrier": -0.01}, "at_the_top": {"neighbours": {"N": {"count": 4, "shortest_Å": 1.92, "mean_Å": 2.03}, "W": {"count": 6, "shortest_Å": 2.49, "mean_Å": 2.75}}, "charge_e": 1.67, "volume_Å³": 4.4, "moment_μB": 0.0, "atoms_near": "N 0.72 1.35 -1.15; N 0.11 -1.67 0.99; N -1.41 0.82 1.34; N -1.82 -0.26 -1.08; W -1.93 -1.27 0.93; W 2.05 -1.42 0.89; W -0.49 2.60 0.30; W 2.49 0.47 -0.94; W -0.80 1.01 -2.53; N 1.21 2.22 1.40; W -2.89 1.26 -0.18; N -0.15 -2.39 -2.19; N 2.24 -0.92 -2.24; N 2.39 -0.27 2.51"}, "moving_most_across_the_top": "the guest", "at_the_end": {"neighbours": {"N": {"count": 5, "shortest_Å": 2.0, "mean_Å": 2.12}, "W": {"count": 6, "shortest_Å": 2.73, "mean_Å": 2.81}}, "charge_e": 1.69, "volume_Å³": 4.4, "moment_μB": 0.0}, "jump_Å": 3.02, "neighbours_left_behind": 9, "other_atoms_that_moved_over_1_Å": [], "band": [[0.0, 0.0], [0.5, 0.08], [0.8, 0.36], [1.4, 0.86], [1.8, 0.88], [2.3, 0.68], [2.8, -0.32], [3.0, -0.68]], "other_bands'_tops_eV": ["0.88", "4.56 (unfinished)", "4.66 (unfinished)"], "moved_with_spin": false, "rise_in_the_cell's_pressure_from_start_to_top_GPa": 0.14}}, {"cell": 2, "doubts": ["Some of these results are doubtful; see the notes after them."], "solution_energy_eV": {"r²SCAN": -1.22, "PBEsol": -1.23, "RPBE": -0.75}, "barrier_eV": {"r²SCAN": 0.74, "PBEsol": 0.66, "RPBE": 0.72}, "top_over_the_element_eV": {"r²SCAN": -0.49, "PBEsol": -0.57, "RPBE": -0.03}, "end_over_start_eV": {"r²SCAN": 0.69, "PBEsol": 0.61, "RPBE": 0.74}, "log10_of_the_hop's_rate_per_s": {"100 °C": {"r²SCAN": 2.9, "PBEsol": 4.0, "RPBE": 3.1, "spread": 1.1}, "400 °C": {"r²SCAN": 7.6, "PBEsol": 8.2, "RPBE": 7.7, "spread": 0.6}}, "host_settled_by_eV": {"r²SCAN": 1.19}, "in_r²SCAN": {"start's_distance_from_the_void_Å": 0.6, "at_the_start": {"neighbours": {"N": {"count": 5, "shortest_Å": 2.04, "mean_Å": 2.17}, "W": {"count": 8, "shortest_Å": 2.81, "mean_Å": 3.07}}, "charge_e": 1.72, "volume_Å³": 4.8, "moment_μB": 0.0, "atoms_near": "N -1.31 1.46 -0.57; N 1.99 -0.29 0.78; N -0.11 0.88 1.98; N 0.56 -1.22 -1.74; N -0.36 -2.02 0.97; N 1.09 2.54 -0.13; N -2.27 -1.15 -1.17; W 0.82 -0.96 2.51; W 2.39 -1.33 -0.90; W -2.88 0.52 -0.02; W -0.81 -2.67 -1.04; N -2.53 -0.43 1.59; W -0.73 2.74 1.05; W 2.79 1.25 -0.55; N 0.45 1.60 -2.96; W -0.36 2.95 -1.65; W 1.42 -0.12 -3.14"}, "host_atoms_displaced_over_1_Å_at_the_start": {"W": 1}, "rise_in_the_cell's_pressure_on_insertion_GPa": 0.62, "estimated_change_at_a_relaxed_volume_eV": {"solution_energy": 0.0, "barrier": 0.0}, "at_the_top": {"neighbours": {"N": {"count": 4, "shortest_Å": 2.0, "mean_Å": 2.08}, "W": {"count": 9, "shortest_Å": 2.81, "mean_Å": 3.17}}, "charge_e": 1.72, "volume_Å³": 5.2, "moment_μB": 0.0, "atoms_near": "N 1.11 -1.56 -0.58; N -1.08 1.64 0.70; N -1.70 -1.25 0.01; N 0.85 1.20 -1.57; W -2.48 0.27 1.30; W 0.25 2.81 -0.45; W 2.06 -0.31 -2.07; W -0.29 -2.95 0.29; N 1.55 2.29 1.13; N -2.15 0.69 -2.27; W 2.73 -1.64 0.44; N 0.02 -2.32 2.23; N 2.40 -0.54 2.07; N 0.33 0.64 3.22; W -0.44 0.63 -3.24; W 3.20 0.99 0.83; W -0.18 2.49 2.38; W -2.60 -1.23 -1.93"}, "moving_most_across_the_top": "the guest", "at_the_end": {"neighbours": {"N": {"count": 5, "shortest_Å": 2.03, "mean_Å": 2.14}, "W": {"count": 6, "shortest_Å": 2.82, "mean_Å": 2.93}}, "charge_e": 1.72, "volume_Å³": 4.8, "moment_μB": 0.0}, "jump_Å": 2.02, "neighbours_left_behind": 7, "other_atoms_that_moved_over_1_Å": [], "band": [[0.0, 0.0], [0.2, 0.13], [0.4, 0.41], [1.0, 0.64], [1.4, 0.74], [1.8, 0.7], [2.0, 0.66]], "other_bands'_tops_eV": ["1.17", "1.98", "2.71 (to no well)", "2.68 (unfinished)", "3.90 (unfinished)"], "moved_with_spin": false, "rise_in_the_cell's_pressure_from_start_to_top_GPa": -0.07}, "notes_on_the_results": {"doubts": ["The host settled by 1.2 eV around this guest, so its cell is no longer quite the one that other guests met."]}}, {"cell": 2, "solution_energy_eV": {"r²SCAN": -1.66, "PBEsol": -2.06, "RPBE": -1.42}, "barrier_eV": {"r²SCAN": 2.17, "PBEsol": 2.05, "RPBE": 1.96}, "top_over_the_element_eV": {"r²SCAN": 0.51, "PBEsol": -0.01, "RPBE": 0.54}, "end_over_start_eV": {"r²SCAN": 2.1, "PBEsol": 1.94, "RPBE": 1.87}, "log10_of_the_hop's_rate_per_s": {"100 °C": {"r²SCAN": -16.4, "PBEsol": -14.8, "RPBE": -13.6, "spread": 2.8}, "400 °C": {"r²SCAN": -3.1, "PBEsol": -2.2, "RPBE": -1.5, "spread": 1.6}}, "in_r²SCAN": {"start's_distance_from_the_void_Å": 2.1, "at_the_start": {"neighbours": {"N": {"count": 5, "shortest_Å": 1.99, "mean_Å": 2.15}, "W": {"count": 5, "shortest_Å": 2.75, "mean_Å": 3.05}}, "charge_e": 1.73, "volume_Å³": 5.1, "moment_μB": 0.0, "atoms_near": "N -1.14 -0.26 -1.61; N 1.92 0.15 0.84; N 0.39 2.15 -0.14; N -0.99 1.25 1.56; N 0.01 -2.23 0.40; W 1.02 1.75 1.86; W 1.90 -1.92 1.34; W -1.02 -2.44 -1.54; N 1.83 -0.57 -2.42; W 0.05 -0.04 -3.12; W -1.27 3.04 0.32; N 0.88 0.38 3.35; N 2.56 -2.33 -0.59; W -2.60 0.74 2.26"}, "host_atoms_displaced_over_1_Å_at_the_start": {"W": 2}, "rise_in_the_cell's_pressure_on_insertion_GPa": 0.99, "estimated_change_at_a_relaxed_volume_eV": {"solution_energy": -0.02, "barrier": -0.02}, "at_the_top": {"neighbours": {"N": {"count": 4, "shortest_Å": 1.9, "mean_Å": 2.14}, "W": {"count": 5, "shortest_Å": 2.55, "mean_Å": 2.88}}, "charge_e": 1.71, "volume_Å³": 5.1, "moment_μB": 0.0, "atoms_near": "N 0.46 -1.80 -0.43; N -1.38 1.54 0.66; N 1.82 0.84 0.96; N -2.12 -0.72 -0.34; W 0.31 1.92 1.65; N -0.05 1.74 -2.12; W -1.15 -1.83 -1.73; N 0.49 0.01 2.74; W 1.67 -1.46 -1.92; W -0.72 2.85 -0.64; W -2.86 0.11 1.29; N 1.14 3.13 0.07; N -1.53 -0.26 -3.00; N -2.21 -1.69 2.11"}, "moving_most_across_the_top": "the guest", "at_the_end": {"neighbours": {"N": {"count": 5, "shortest_Å": 1.98, "mean_Å": 2.25}, "W": {"count": 6, "shortest_Å": 2.63, "mean_Å": 2.94}}, "charge_e": 1.7, "volume_Å³": 5.0, "moment_μB": 0.0}, "jump_Å": 2.67, "neighbours_left_behind": 6, "other_atoms_that_moved_over_1_Å": [], "band": [[0.0, 0.0], [0.5, 0.25], [1.2, 1.12], [1.6, 1.66], [2.0, 1.68], [2.0, 1.87], [2.4, 2.18], [2.7, 2.1]], "other_bands'_tops_eV": ["2.18", "2.18", "3.08 (unfinished)"], "moved_with_spin": false, "rise_in_the_cell's_pressure_from_start_to_top_GPa": 0.55}}, {"cell": 3, "doubts": ["Some of these results are doubtful; see the notes after them."], "solution_energy_eV": {"r²SCAN": -0.93, "PBEsol": -0.99, "RPBE": -0.49}, "barrier_eV": {"r²SCAN": 3.1, "PBEsol": 3.08, "RPBE": 2.82}, "top_over_the_element_eV": {"r²SCAN": 2.18, "PBEsol": 2.09, "RPBE": 2.34}, "end_over_start_eV": {"r²SCAN": 1.44, "PBEsol": 1.42, "RPBE": 1.14}, "log10_of_the_hop's_rate_per_s": {"100 °C": {"r²SCAN": -29.0, "PBEsol": -28.7, "RPBE": -25.3, "spread": 3.7}, "400 °C": {"r²SCAN": -10.1, "PBEsol": -9.9, "RPBE": -8.0, "spread": 2.1}}, "in_r²SCAN": {"start's_distance_from_the_void_Å": 1.1, "at_the_start": {"neighbours": {"N": {"count": 3, "shortest_Å": 2.05, "mean_Å": 2.08}, "W": {"count": 8, "shortest_Å": 2.82, "mean_Å": 3.04}}, "charge_e": 1.7, "volume_Å³": 5.0, "moment_μB": 0.0, "atoms_near": "N -0.96 0.79 1.63; N 1.84 -0.96 -0.14; N -1.20 1.22 -1.21; N -0.64 -2.01 1.50; N -0.97 -1.49 -2.07; W -1.45 -2.40 -0.28; N -2.76 -0.76 -0.05; W 0.98 -2.07 -1.73; W -1.08 2.66 0.25; N 1.34 -0.01 -2.59; W 0.20 -0.86 2.86; W 2.62 -0.03 1.52; N 0.88 2.91 -0.50; W -0.77 0.32 -2.99; W 0.58 1.79 2.61; N 2.21 2.01 1.28; W -2.96 0.58 1.52; W 3.13 -0.20 -1.58; W -3.20 0.87 -1.24"}, "host_atoms_displaced_over_1_Å_at_the_start": {}, "rise_in_the_cell's_pressure_on_insertion_GPa": 0.63, "estimated_change_at_a_relaxed_volume_eV": {"solution_energy": -0.01, "barrier": -0.04}, "at_the_top": {"neighbours": {"N": {"count": 4, "shortest_Å": 2.05, "mean_Å": 2.16}, "W": {"count": 9, "shortest_Å": 2.98, "mean_Å": 3.25}}, "charge_e": 1.73, "volume_Å³": 5.2, "moment_μB": 0.0, "atoms_near": "N -1.54 0.54 -1.24; N -1.05 -0.18 1.85; N 0.63 2.06 -0.39; N 1.53 -1.67 0.01; N 1.93 1.19 1.40; N 1.04 -0.80 -2.43; W 0.32 1.02 2.78; W 2.47 -0.83 1.63; W 2.62 1.53 -0.61; W -1.05 -0.53 -2.91; N -1.21 -2.31 -1.94; N -2.91 -1.54 0.00; W 2.84 -0.93 -1.44; W 0.75 -2.84 -1.57; N -0.90 -2.85 1.63; W -2.41 2.28 -0.76; W -3.04 -0.30 1.57; W -0.14 -1.69 2.99; N -0.15 1.35 -3.22; W 0.70 3.20 1.31; W -1.62 -3.17 -0.17"}, "moving_most_across_the_top": "W, 4.4 Å from the guest", "at_the_end": {"neighbours": {"N": {"count": 5, "shortest_Å": 1.97, "mean_Å": 2.12}, "W": {"count": 8, "shortest_Å": 2.79, "mean_Å": 3.06}}, "charge_e": 1.71, "volume_Å³": 4.6, "moment_μB": 0.0}, "jump_Å": 2.68, "neighbours_left_behind": 6, "other_atoms_that_moved_over_1_Å": ["W 2.9", "W 2.0"], "band": [[0.0, 0.0], [0.6, 0.12], [0.7, 1.01], [0.8, 2.62], [0.8, 2.97], [0.8, 2.4], [0.9, 2.46], [0.9, 2.31], [0.9, 2.13], [1.9, 2.18], [2.7, 1.5]], "other_bands'_tops_eV": ["3.30", "2.82 (to no well)", "3.97 (unfinished)", "4.42 (unfinished)"], "moved_with_spin": false, "rise_in_the_cell's_pressure_from_start_to_top_GPa": 1.06}, "notes_on_the_results": {"doubts": ["The motion across the top is chiefly that of other atoms, so the barrier of the hopping atom's own step may differ."]}}, {"cell": 3, "doubts": ["Some of these results are doubtful; see the notes after them."], "solution_energy_eV": {"r²SCAN": -2.25, "PBEsol": -2.18, "RPBE": -1.69}, "barrier_eV": {"r²SCAN": 2.87, "PBEsol": 2.81, "RPBE": 2.75}, "top_over_the_element_eV": {"r²SCAN": 0.62, "PBEsol": 0.63, "RPBE": 1.06}, "end_over_start_eV": {"r²SCAN": 1.5, "PBEsol": 1.48, "RPBE": 1.39}, "log10_of_the_hop's_rate_per_s": {"100 °C": {"r²SCAN": -25.9, "PBEsol": -25.1, "RPBE": -24.3, "spread": 1.6}, "400 °C": {"r²SCAN": -8.4, "PBEsol": -7.9, "RPBE": -7.5, "spread": 0.9}}, "host_settled_by_eV": {"r²SCAN": 0.2}, "in_r²SCAN": {"start's_distance_from_the_void_Å": 1.0, "at_the_start": {"neighbours": {"N": {"count": 4, "shortest_Å": 1.97, "mean_Å": 2.07}, "W": {"count": 6, "shortest_Å": 2.81, "mean_Å": 3.18}}, "charge_e": 1.72, "volume_Å³": 5.1, "moment_μB": 0.0, "atoms_near": "N -0.32 1.52 -1.20; N -1.85 -0.86 0.23; N 0.60 0.61 1.92; N 1.39 -1.64 0.28; W 2.24 -0.57 1.59; N 1.72 -1.22 -2.16; W -0.08 -1.41 -2.78; N -0.52 -2.29 2.07; W -0.53 -0.55 3.04; N 2.38 2.22 -0.12; W -1.58 -2.87 0.43; W -0.89 1.02 -3.06; W -1.20 3.11 -0.57; N -1.37 -2.71 -1.70; W -2.85 -1.27 -1.61; W 1.40 2.70 -1.83; W -3.29 -0.21 1.34"}, "host_atoms_displaced_over_1_Å_at_the_start": {"N": 1, "W": 1}, "rise_in_the_cell's_pressure_on_insertion_GPa": 1.07, "estimated_change_at_a_relaxed_volume_eV": {"solution_energy": -0.15, "barrier": -0.06}, "at_the_top": {"neighbours": {"N": {"count": 4, "shortest_Å": 1.92, "mean_Å": 2.03}, "W": {"count": 7, "shortest_Å": 2.82, "mean_Å": 3.03}}, "charge_e": 1.7, "volume_Å³": 4.8, "moment_μB": 0.0, "atoms_near": "N -0.22 -1.26 1.43; N 1.64 1.14 -0.29; N -1.04 -0.30 -1.78; N -1.18 1.71 0.39; W 0.42 0.99 -2.61; W -2.21 1.21 -1.35; W 1.22 -2.50 0.78; W 0.07 2.94 -0.68; W 3.01 -0.59 -0.33; W -2.56 1.12 1.61; N 1.10 1.37 2.72; W -0.13 -0.10 3.30"}, "moving_most_across_the_top": "W, 3.8 Å from the guest", "at_the_end": {"neighbours": {"N": {"count": 4, "shortest_Å": 1.93, "mean_Å": 2.02}, "W": {"count": 9, "shortest_Å": 2.74, "mean_Å": 3.13}}, "charge_e": 1.71, "volume_Å³": 4.7, "moment_μB": 0.0}, "jump_Å": 3.02, "neighbours_left_behind": 7, "other_atoms_that_moved_over_1_Å": ["W 2.0"], "band": [[0.0, 0.0], [0.8, 0.55], [1.5, 1.08], [1.8, 1.27], [1.9, 1.9], [2.1, 2.96], [2.0, 1.71], [1.8, 1.29], [1.9, 1.44], [2.3, 1.59], [3.0, 1.51]], "band's_warnings": ["neb_end_point"], "other_bands'_tops_eV": ["5.48 (unfinished)"], "moved_with_spin": false, "rise_in_the_cell's_pressure_from_start_to_top_GPa": 0.41}, "notes_on_the_results": {"doubts": ["The motion across the top is chiefly that of other atoms, so the barrier of the hopping atom's own step may differ."]}}], "run_times": ["a search for paths on the learned potential PET-MAD-S 1.6 (113 atoms): 4,804 s on 16 vCPUs (AMD EPYC).", "r²SCAN relaxations and elastic bands in our DFT code, for a guest in a void, 20 runs (113 atoms): 21 to 123 s each on one H200.", "searches for saddles and their ends with a learned potential, and not DFT, 10 runs (113 atoms): 30 to 195 s each on one shared H100.", "searches for lower electronic states, and single points in r²SCAN, PBEsol and RPBE, in our DFT code, 10 runs (112 to 113 atoms): 26 to 82 s each on one H200.", "a search for paths on the learned potential PET-MAD-S 1.6, 4 runs (113 atoms): 2,034 to 3,837 s each on 4 vCPUs (AMD EPYC).", "r²SCAN relaxation of an element's crystal in our DFT code (2 atoms): 7 s on 8 vCPUs (AMD EPYC).", "PBEsol relaxation of an element's crystal in our DFT code (2 atoms): 6 s on 8 vCPUs (AMD EPYC).", "RPBE relaxation of an element's crystal in our DFT code (2 atoms): 7 s on 8 vCPUs (AMD EPYC).", "searches for lower electronic states, and single points in r²SCAN, PBEsol and RPBE, in our DFT code, 2 runs (112 atoms): 30 to 36 s each on one H100."]}